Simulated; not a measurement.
{"formula": "La3Ni2As2N3", "space_group": "I4/mmm", "property": "surface energy and work function", "of": {"face": "(1 0 1)", "terminations": ["N, with La at 0.41 Å and N at 0.83 Å beneath it as cut", "As, with Ni at 0.21 Å beneath it as cut"]}, "method": {"name": "r²SCAN on a slab", "program": "dft", "known_error": "In our r²SCAN tests, work functions were 0.2 eV too low on average and up to 0.7 (37 faces of 16 crystals), and five elements' mean surface energies within 21% of measurement; compounds' are untested."}, "notes": ["The slab has no spin, so any moment that Ni would take up at the face is left out.", "The surface stress is rough: in our test on one face of a metal, it went from 0.8 to 1.9 N/m with the mesh and the thickness.", "The cut breaks 16.1 La–La (3.78 to 3.86 Å), 13.8 La–N (2.73 to 2.74 Å), 9.2 La–As (3.20 Å), 4.6 Ni–As (2.30 Å), 4.6 Ni–Ni (2.73 Å) and 2.3 As–N (1.89 Å) bonds per nm², for the two new faces together.", "The slab's two sides differ, so its energy and stress are their means, and any pair of numbers is in the order of the terminations.", "The slab is bare and stoichiometric. A learned potential (PET-OMat) chose its cut and starting positions, from which r²SCAN relaxed it, with its middle held. A reconstruction may have been missed, and no other thickness was tried."], "values": {"mean_surface_energy_J_per_m2": 1.24, "work_function_eV": [3.35, 3.11], "mean_tensile_surface_stress_averaged_over_directions_N_per_m": 0.0, "outer_atoms_move_out_from_slab_middle_A": [{"N": -0.58}, {"As": 0.02}]}, "structure": {"cell": {"a": 3.858, "c": 22.185}, "sites": [["La", "2a", 0, 0, 0], ["La", "4e", 0, 0, 0.3822], ["Ni", "4d", 0, 0.5, 0.25], ["As", "4e", 0, 0, 0.1936], ["N", "2b", 0, 0, 0.5], ["N", "4e", 0, 0, 0.1086]], "relaxed_in": "r²SCAN", "starting_structure": "a guess, made by putting other elements into another crystal's structure, and relaxing or resizing it with learned potentials", "slab": {"atoms": 30, "thickness_A": 11.4, "surface_cell": {"a": 3.86, "b": 11.42, "gamma": 99.7}}}, "ground_state": {"method": "r²SCAN", "program": "dft", "energy_above_hull_meV_per_atom": 0, "magnetic_order": "none"}, "notes_on_the_results": {"notes": ["Another cut of this face gives 1.25 J/m², as the mean of its two sides."]}, "run_times": {"this_property": ["The learned potential PET-OMat, first guess at the structure, which DFT may not use (10 atoms): 8 s on 4 vCPUs (AMD EPYC).", "The learned potential PET-OMat, screening and relaxations of candidate slabs, 3 runs (at most 112 atoms): from 28 s (1 face) to 3.9 min (14 faces) on 16 vCPUs, summing to 5.6 min.", "r²SCAN relaxation in a fixed cell, 4 runs (cell with vacuum): from 10 s (10 atoms, 100 k-points, 5 steps) to 2.3 min (30 atoms, 40 k-points, 7 steps) on 16 vCPUs (Intel Xeon), summing to 6.2 min.", "r²SCAN single point, 6 runs: from 43 s (10 atoms, 1,176 k-points) to 1.8 min (30 atoms, 70 k-points, cell with vacuum) on 16 vCPUs, summing to 6.5 min.", "r²SCAN single point (10 atoms, 196 k-points, cell with vacuum): 69 s on 4 vCPUs (Intel Xeon).", "Together these used 5.0 vCPU-hours.", "These runs were for 4 cuts of its faces together."]}}